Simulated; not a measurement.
{"formula": "ZnGaON", "space_group": "Pca2_1", "property": "point defect", "of": {"defect": "C on O's site"}, "method": {"name": "HSE06 supercell at one k-point, with the atoms held where r²SCAN left them after a search in PBEsol, and corrected for its size", "program": "VASP 6.6.1, with our DFT code for the band gap and the permittivities, and pydefect 0.10.1 for the correction"}, "notes": ["Charges from +4 to −2 were calculated, in a supercell of 64 atoms whose images lie 10.0 Å apart. There, at one mean-value k-point, away from Γ, VASP relaxed 25 defect structures with PBEsol, and then, with r²SCAN, the best at each charge that the defect held. A relaxation stops, often at its first step in the second functional, once it is predicted to gain under 4 meV more in the first or 8 meV in the second, and that gain is counted. One that runs out of steps may have up to 50 meV left. The size correction (after Kumagai and Oba) uses a static permittivity of 9.0 to 10.6 by axis.", "Each charge's spin was chosen at a k-point that splits degenerate levels, and in PBEsol unless another came close there, so a higher one may be the true one. Only the nearest neighbours are listed, so longer bonds may be left out.", "The remaining notes are on the crystal's structure and ground state.", "The gap of an oxide of Zn, Cd, In or tetravalent Sn in r²SCAN is often half the real one."], "caution": "Some of these results are doubtful; see the notes after them.", "structure": {"cell": {"a": 5.561, "b": 6.41, "c": 5.206}, "sites": [["Zn", "4a", 0.0792, 0.1336, 0], ["Ga", "4a", 0.0876, 0.6168, 0.0008], ["O", "4a", 0.0735, 0.1325, 0.3904], ["N", "4a", 0.0905, 0.6184, 0.3694]], "relaxed_in": "r²SCAN", "starting_structure": "a calculated one from the Open Quantum Materials Database"}, "values": {"host_band_gap_eV": 2.68, "stable_charges": [3, 2, 1, 0, -1, -2], "transition_levels": [{"charges": "+3/+2", "above_valence_band_eV": 0.72, "below_conduction_band_eV": 1.96}, {"charges": "+2/+1", "above_valence_band_eV": 0.78, "below_conduction_band_eV": 1.89}, {"charges": "+1/0", "above_valence_band_eV": 0.8, "below_conduction_band_eV": 1.88}, {"charges": "0/-1", "above_valence_band_eV": 1.72, "below_conduction_band_eV": 0.96}, {"charges": "-1/-2", "above_valence_band_eV": 2.56, "below_conduction_band_eV": 0.12}]}, "ground_state": {"method": "r²SCAN", "program": "our DFT code", "energy_above_hull_meV_per_atom": 10, "magnetic_order": "none"}, "notes_on_the_results": {"notes": ["VASP then ran HSE06 on eight of the defect's structures and on the perfect cell, with the atoms held. Those are the states that were stable in r²SCAN or might become so, and the hybrid hasn't tested any other charge. The valence-band top is the perfect cell's highest level, moved by r²SCAN's step from its k-point to the true top, and the gap of 2.7 eV is HSE06's by our DFT code.", "As the Fermi level rises through the gap, the defect's charge goes from +3 to +2, then +1, then 0, then −1, then −2. (+3/+2) lies 0.72 eV above the valence-band top and 1.96 eV below the conduction-band bottom. (+2/+1) lies 0.78 eV above the valence-band top and 1.89 eV below the conduction-band bottom. (+1/0) lies 0.80 eV above the valence-band top and 1.88 eV below the conduction-band bottom. (0/−1) lies 1.72 eV above the valence-band top and 0.96 eV below the conduction-band bottom. (−1/−2) lies 2.56 eV above the valence-band top and 0.12 eV below the conduction-band bottom.", "Counting from the valence-band top, the study from r²SCAN's energies, in the same gap, has (+3/+1) at 0.43 eV; (+1/0) at 0.97 eV; (0/−1) at 1.76 eV; (−1/−2) at 2.60 eV.", "At a charge of −2, it has 1 Ga at 1.89 Å and 3 Zn at 1.90 to 1.94 Å, where O had 1 Ga at 1.93 Å and 3 Zn at 1.99 to 2.03 Å. At a charge of −1, with one unpaired electron and 44% of the atoms' spin on one C, it has 1 Ga at 1.92 Å and 3 Zn at 1.94 to 1.98 Å, where O had 1 Ga at 1.93 Å and 3 Zn at 1.99 to 2.03 Å. At a charge of 0, with two unpaired electrons and 46% of the atoms' spin on one C, it has 1 Ga at 1.97 Å and 3 Zn at 1.99 to 2.04 Å, where O had 1 Ga at 1.93 Å and 3 Zn at 1.99 to 2.03 Å. At a charge of +1, with three unpaired electrons and 44% of the atoms' spin on one C, it has 3 Zn at 2.04 to 2.08 Å and 1 Ga at 2.06 Å, where O had 1 Ga at 1.93 Å and 3 Zn at 1.99 to 2.03 Å. At a charge of +2, with two unpaired electrons and 62% of the atoms' spin on one C and one O, it has 1 O at 1.32 Å and 2 Zn at 2.08 to 2.14 Å, where O had 1 Ga at 1.93 Å and 3 Zn at 1.99 to 2.03 Å (of which 1 Zn is now 2.59 Å away and 1 Ga is now 2.14 Å away), and lies 0.4 Å off the site, and one O atom has moved 1.6 Å towards the defect's site.", "At a charge of +4, HSE06 leaves a force of 2.1 eV/Å, net of any in the perfect cell, on an atom of a localised state that misses being stable by 0.01 eV, so that state might gain up to some tenths of an eV by relaxing.", "That near the conduction-band bottom, and at so high a charge, (−1/−2) may not lie in the gap at all, given the error of the correction for the cell's size.", "The charges +2 and +1 are stable by 0.03 eV at most, which is within this method's error, so they may not all be stable. HSE06 often makes so wide a gap too narrow, by a few tenths of an eV or, in the widest, by over 2 eV, so levels may lie further from one edge or both than is given, and one just inside the true gap may be missed.", "The remaining notes are on the crystal's structure and ground state.", "The crystal lies 10 meV per atom above another structure of this formula, one from our own calculations in space group P3m1."], "on_the_method": {"known_error": "Only two deep acceptors' levels were checked, which were 0.06 and 0.13 eV deeper than measured."}}, "run_times": {"this_property": ["Our DFT code, r²SCAN single point (16 atoms, 48 k-points): 11 s on 4 vCPUs (AMD EPYC).", "Our DFT code, HSE06 single point (16 atoms, 54 k-points): 50 s on 16 vCPUs (AMD EPYC).", "Our DFT code, r²SCAN single point with band energies (16 atoms, 108 k-points, bands at 4 k-points): 19 s on 4 vCPUs (AMD EPYC).", "Our DFT code, r²SCAN DFPT Γ-point phonons, permittivity and Born charges with their ground state (16 atoms, 96 k-points, further k-points of its own for the field's response): 70 s on 16 vCPUs (AMD EPYC).", "pydefect, finite-size charge corrections, 38 runs: 2 to 3 s each on 4 vCPUs (AMD EPYC), summing to 89 s.", "Its runs, timed or not, include those on the perfect crystal, and the semilocal search for the defect's structures."]}}